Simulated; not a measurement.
{"formula": "Mg5VO6", "space_group": "C2/m", "property": "lattice thermal conductivity", "of": {"temperature_K": 300}, "method": {"name": "the phonons' Boltzmann equation with three-phonon, four-phonon and isotope scattering but none by spins, and wave-like tunnelling between branches, on forces from r²SCAN+U", "program": "The DFT code, phono3py 4.13 and FourPhonon 1.3, with our own scripts for the force constants", "known_error": "In our test of r²SCAN near 300 K on 44 crystals that are bonded in three dimensions, it lay typically 13% above single crystals' measured values and 50% above polycrystals', and one in ten was off by a factor of 2. None of those was a metal or a magnet, or held hydrogen."}, "notes": ["The crystal is taken as perfectly ordered, and any mixing of its elements on one kind of site, as in a solid solution, would usually lower the conductivity, and greatly if their masses differ widely.", "The conductivity is a mean over directions, for the perfect lattice as it is at 0 K, whether or not that survives to this temperature.", "The force constants were fitted to the forces in 58 randomly displaced supercells, with Born charges found by perturbation theory with PBEsol+U, on the crystal as relaxed in that, with a U of 2.4 eV on V.", "The forces are those of the antiferromagnetic state that was calculated, at 0 K. Heat that the spins carry is left out, and so is their scattering of phonons. That scattering would lower the lattice's part, above all where the spins are disordered. In our test at 300 K, MnF₂, MnO and MnTe, and NiO and Fe₂O₃ with a U, came out at 0.7 to 1.4 times their measured conductivities, but Cr₂O₃ at 3.4 times.", "The strongest bonds set the cubic forces' share, which says little of a loosely held atom.", "The carriers' medians are weighted by the heat that each mode carries, and that of the free path needn't be the product of the other two. These medians follow whichever modes still carry the heat, so more scattering can raise them.", "Branches are counted from the lowest at each wavevector.", "The phonons' mesh has 810 wavevectors, and a listed mode's share of the heat is that of all its equivalent wavevectors together. The modes nearest Γ also stand for the longer waves that the mesh misses, so their shares, and those of the lowest frequencies, depend on the mesh.", "Tunnelling between branches is in the conductivity, and is left out of the shares of the heat and of the medians.", "The grains' walls are taken to scatter every phonon. The values by axis within one grain have the bulk crystal's tunnelling.", "This cell is nearly made up of copies of a smaller one, whose branches it folds together, so tunnelling's share isn't settled. In our test, on structures that a learned potential relaxed and with its forces, practically pure MgO, Si and AlN in cells of 16 to 64 atoms got 11 to 25% less conductivity than in their own cells, and up to 22% of it counted as tunnelling, against under 1%.", "An element's sites are numbered in the order in which the structure lists them.", "The heat capacity and the diffusivity too are the vibrations' alone.", "Wavevectors q are in the reciprocal axes of the conventional cell.", "The remaining notes are on the crystal's structure and ground state.", "In our tests on oxides, the gap in r²SCAN with a U missed measured ones by 0.5 eV on average, and was about as often too wide as too narrow.", "r²SCAN+U can choose the wrong magnetic order, or give one to a crystal that really has none."], "caution": "The crystal's structure or ground state is in some doubt; see the notes after the results.", "values": {"conductivity_W_per_m_K": 31, "conductivity_by_axis_W_per_m_K": {"a": 33, "b": 29, "c": 32}, "principal_conductivities_W_per_m_K": [29, 30, 34], "isotopically_pure_conductivity_W_per_m_K": 32, "conductivity_in_100_nm_grains_W_per_m_K": 17, "conductivity_by_axis_within_one_100_nm_grain_W_per_m_K": {"a": 18, "b": 16, "c": 18}, "frequency_below_which_heat_is_carried_in_100_nm_grains_cm-1": {"50%": 199, "90%": 357}, "percent_of_heat_by_the_lowest_three_branches_in_100_nm_grains": 63, "lattice_thermal_diffusivity_mm2_per_s": 9.4, "isochoric_heat_capacity_MJ_per_m3_K": 3.27, "heat_carriers": {"median_free_path_nm": 66, "median_speed_km_per_s": 5.5, "median_lifetime_ps": 11, "percent_of_heat_capacity_that_carries_half_the_heat": 1.1}, "frequency_below_which_heat_is_carried_cm-1": {"50%": 141, "90%": 322}, "percent_of_heat_by_frequency_cm-1": {"0 to 50": 5, "50 to 100": 33, "100 to 150": 15, "150 to 200": 16, "200 to 250": 12, "250 to 300": 5, "300 to 350": 7, "350 to 400": 3, "over 400": 3}, "percent_of_heat_by_branch": {"1": 17, "2": 40, "3": 22, "4": 3, "5": 2, "6": 1, "7 to 36": 16}, "modes_that_carry_the_most_heat": [{"branch": 2, "at": "q = (0, 1/5, 0)", "equivalent_wavevectors": 2, "frequency_cm-1": 42, "speed_km_per_s": 5.7, "lifetime_ps": 220, "percent_of_heat": 4.0}, {"branch": 1, "at": "q = (1/9, 0, −1/9)", "equivalent_wavevectors": 2, "frequency_cm-1": 51, "speed_km_per_s": 5.8, "lifetime_ps": 210, "percent_of_heat": 3.8}, {"branch": 2, "at": "q = (1/9, 0, −1/9)", "equivalent_wavevectors": 2, "frequency_cm-1": 51, "speed_km_per_s": 5.8, "lifetime_ps": 200, "percent_of_heat": 3.7}, {"branch": 3, "at": "q = (0, 0, 1/9)", "equivalent_wavevectors": 2, "frequency_cm-1": 72, "speed_km_per_s": 9.3, "lifetime_ps": 69, "percent_of_heat": 3.2}, {"branch": 2, "at": "q = (1/9, 1/5, 0)", "equivalent_wavevectors": 4, "frequency_cm-1": 61, "speed_km_per_s": 5.7, "lifetime_ps": 100, "percent_of_heat": 3.1}, {"branch": 3, "at": "q = (1/9, 0, 0)", "equivalent_wavevectors": 2, "frequency_cm-1": 71, "speed_km_per_s": 9.3, "lifetime_ps": 62, "percent_of_heat": 2.9}, {"branch": 2, "at": "q = (0, 1/5, 1/9)", "equivalent_wavevectors": 4, "frequency_cm-1": 62, "speed_km_per_s": 5.8, "lifetime_ps": 71, "percent_of_heat": 2.2}, {"branch": 3, "at": "q = (0, 1/5, 0)", "equivalent_wavevectors": 2, "frequency_cm-1": 69, "speed_km_per_s": 9.2, "lifetime_ps": 36, "percent_of_heat": 1.7}], "heat_capacity_weighted_anharmonic_linewidth_percent_of_frequency": 0.68, "cubic_forces_at_classical_thermal_displacements_percent_of_harmonic": 13, "four_phonon_percent_of_heat_carrying_phonons_scattering": 6, "tunnelling_percent_of_conductivity": null}, "structure": {"cell": {"a": 5.18, "b": 8.975, "c": 5.178, "beta": 109.46}, "sites": [["Mg", "2a", 0, 0, 0], ["Mg", "4g", 0, 0.3336, 0], ["Mg", "4h", 0, 0.1669, 0.5], ["V", "2d", 0, 0.5, 0.5], ["O", "4i", 0.2454, 0, 0.755], ["O", "8j", 0.2457, 0.1698, 0.2471]], "relaxed_in": "r²SCAN+U (U = 1 eV on V)", "starting_structure": "a calculated one from the Alexandria database"}, "ground_state": {"method": "r²SCAN+U", "program": "dft", "energy_above_hull_meV_per_atom": 10, "magnetic_order": "antiferromagnetic"}, "notes_on_the_results": {"notes": ["The direction of the lowest principal value lies along b.", "The conductivity would be 8% higher without four-phonon scattering, and unchanged in the relaxation-time approximation.", "Our own correction for the longest sound waves, which phono3py's mesh samples poorly, gives 13% of the conductivity.", "Tunnelling isn't calculated again for the mean values without four-phonon scattering, with one isotope of each element and in grains, but is held at 0.67 W/(m K).", "By the fitted force constants, the lowest optical mode at Γ is 269 cm⁻¹, moving the atoms mostly along a, with 73% of its kinetic energy on Mg (43% on Mg2 and 18% on Mg3) and 26% on V; and the lowest mode of the waves that double the cell, at q = (0, 0, 1/2), is 169 cm⁻¹, moving the atoms mostly along a, with 39% of its kinetic energy on V, 35% on Mg (35% on Mg3) and 26% on O (18% on O2).", "A separate calculation of its harmonic spectrum, by frozen waves, found no imaginary mode at its own wavevectors.", "The remaining notes are on the crystal's structure and ground state.", "The lowest calculated mixture of competing phases rests on the fitted energy of V, with which that metal's compounds are usually off by 0.1 eV for each of its atoms, and seldom by over 0.3. Alloys and other metal-rich compounds of V are left out in r²SCAN+U, and one of them might lower the mixture."]}, "run_times": {"this_property": ["Drawing of randomly displaced supercells: 3 s on 4 vCPUs (AMD EPYC).", "r²SCAN+U single point, 62 runs (spin-polarised): from 15 s (96 atoms, 4 k-points) to 70 s (120 atoms, 2×2×2 k-mesh) on 16 vCPUs (AMD EPYC), summing to 34 min.", "PBEsol+U single point (24 atoms, 48 k-points, spin-polarised): 7 s on 4 vCPUs (AMD EPYC).", "PBEsol+U single point (24 atoms, 196 k-points, spin-polarised): 15 s on 16 vCPUs (AMD EPYC).", "PBEsol+U relaxation (24 atoms, 48 k-points, spin-polarised, 4 steps): 10 s on 16 vCPUs (AMD EPYC).", "PBEsol+U single point with band energies, 2 runs (24 atoms, 196 k-points, spin-polarised): 10 s (bands at 18 k-points) and 20 s (bands at 97 k-points) on 16 vCPUs (AMD EPYC).", "PBEsol+U DFPT permittivity and Born charges with their ground state (24 atoms, 64 k-points, 64-point k-mesh for the field's response in a reduced basis, spin-polarised): 3.8 min on 16 vCPUs (AMD EPYC).", "phono3py and FourPhonon, phonon Boltzmann transport with three-phonon scattering and randomly sampled four-phonon processes, after a fit of force constants to given forces (12 atoms, 810 three-phonon q-points): 6.6 min on 16 vCPUs (AMD EPYC).", "Together these used 12 vCPU-hours."]}}